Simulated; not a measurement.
{"layers_of": "CO", "formula": "CO", "series": "Only the coverage changes.", "face": "tetragonal WSi₂(112)", "about": "Part of a network of reactions for the thermal atomic layer deposition of WSi2 on itself. The slab was cut from the crystal at rev-vdW-DF2's lattice (a = 3.226, c = 7.858 Å), and is 8.4 Å thick, with its lowest 57% of atoms held and Si outermost. In rev-vdW-DF2 it had the lowest surface energy of 19 endings of 9 low-index faces that aren't polar, each in its smallest cell, at chemical potentials midway between those of the film's equilibria with its two neighbouring solids. In rev-vdW-DF2's tests of this slab with Cl, CO and an adatom, a finer k-mesh than the energies' moved an energy of adsorption by up to 0.005 eV (0.3%), a wider cell (where the site was the same) by 0.04 eV (2.4%), and more held layers by 0.09 eV (5.5%), where the percentages are of those energies' mean size. Its outer atoms shift off their symmetric places, in patterns that lie within 0.02 eV a cell of one another. The film is taken to be this form of the crystal, though it may grow in another, or be amorphous.", "method": "Plane-wave PAW DFT in our DFT code. rev-vdW-DF2 made the structures and vibrations, from starts that learned potentials proposed, and r²SCAN+rVV10, optB88-vdW and RPBE are single points on those structures. optB88-vdW is close kin to rev-vdW-DF2, so their agreement shows little. RPBE has no dispersion, so it binds large fragments too weakly, to the slab and to each other. A star marks what is adsorbed. Energies are electronic, with no zero-point energy unless they say so. PET-MAD ran with D3 dispersion. The slab is W24Si60, with its lowest 48 atoms held, in a cell of 1.24 nm² by 25 Å, with a dipole correction. Its k-mesh is 2×2 shifted for structures and 3×3 for energies, which are extrapolated from a Gaussian smearing of 0.2 eV. Each energy had a search for lower electronic states. rev-vdW-DF2's also tested for a magnet, and the other methods have spin only where it found one. Each layer is the lowest that was found with every copy whole and touching the slab, and with no atom of the slab over about 1.8 Å from its site. It has to repeat with the cell, so an order that doesn't fit is missed. Copies may not come within bonding distance, of about 1.25 single bonds, except by metal, Si or B atoms, or as bare P. Nothing here tests a layer against breaking up, or against a compound of the film.", "known_errors": ["Against 9 binding energies of H, O and small molecules on Ru, Rh and Ir, derived from measurements, the mean absolute error was 0.33 eV (29% of the mean size) in rev-vdW-DF2, 0.49 (43%) in r²SCAN+rVV10, 0.33 (29%) in optB88-vdW and 0.29 (25%) in RPBE. In rev-vdW-DF2, all of them were too strong. RPBE's error is mostly that of NH₃ and two alkanes, which it binds too weakly or not at all. In rev-vdW-DF2, 7 differences between them of over 0.2 eV (0.61 on average) were 25% off, and 100% had the right sign. So rev-vdW-DF2 missed our pass mark (0.2 eV and 25%, with differences under 50% off and 85% right in sign). Trends between faces are barely tested. No measured case had a halogen, a precursor or a large ligand, or was on Mo or a compound.", "Against the 7 densest layers seen in vacuum on Ru and Rh, the mean absolute error was 0.10 of a layer (17% of the mean size) in rev-vdW-DF2, 0.14 (23%) in r²SCAN+rVV10, 0.10 (17%) in optB88-vdW and 0.08 (14%) in RPBE. Ours end where one more molecule binds by under 30 kT, partly at assumed temperatures, and Cl's and Br's were 56% and 31% too dense in rev-vdW-DF2, though slow sticking may limit the measured ones. Against 2 measured falls of binding with coverage on Ru, the mean absolute error was 0.18 eV (41% of the mean size) in rev-vdW-DF2, 0.15 (34%) in r²SCAN+rVV10, 0.18 (40%) in optB88-vdW and 0.07 (16%) in RPBE. So rev-vdW-DF2 met our pass mark (20% in the layers, and 0.2 eV and 50% in the falls). No measured case was of a large ligand, or on Mo or a compound.", "For 42 random fragments and faces, a search twice as long from another seed differed by 0.010 eV a copy on average over 216 counts (4% of their mean change with coverage), and 0.24 at worst, where no atom of the slab had moved by over 0.8 Å. Where one had, it was 0.037 eV a copy on average over 69 counts (11% of their mean change with coverage), and 0.23 at worst.", "In 54 random cases with no spin in the narrower cells, VASP's r²SCAN+rVV10 gave the changes in a copy's mean energy with coverage within 0.011 eV of this program's on average (2.4% of their mean size), and 0.05 eV at worst."], "search": "At each count the learned potential PET-MAD began 80 to 112 relaxations, of ordered and random arrangements and of changes to the lowest. Another learned potential also ranked the lowest, with short anneals. DFT relaxed up to 5 of each count, and a lower one may exist.", "reaction": "CO(g) → CO*", "how_to_read": "A further copy's energy is the mean for those added since the row before. Structures have z from the clean slab's highest atom. Only the last listed copy vibrates, with everything else still, and it needn't be a typical one.", "clean_face_in_rev-vdW-DF2": {"sides_Å": [[12.88, 0.0], [-3.26, 9.66]], "repeats_of_its_smallest_cell": 6, "work_function_eV": 4.63, "highest_atoms_Å": "Si 4.67 4.68 -1.62; Si 7.90 1.46 -1.62; Si 11.11 4.68 -1.62; Si 1.46 1.46 -1.62; Si 1.44 7.89 -1.62; Si 7.88 7.90 -1.62; W 7.12 3.92 -1.21; W 10.36 0.70 -1.21; W 0.68 3.92 -1.21; W 3.92 0.70 -1.21; W 3.89 7.14 -1.21; W 10.33 7.14 -1.21; Si 6.29 6.27 -0.50; Si 9.53 3.05 -0.50; Si -0.15 6.27 -0.50; Si 3.09 3.05 -0.50; Si 3.06 9.49 -0.50; Si 9.50 9.49 -0.50; Si 5.70 2.22 0.00; Si 5.67 8.66 0.00; Si 12.14 2.22 0.00; Si -0.76 8.66 0.00; Si 2.47 5.44 0.00; Si 8.91 5.44 0.00"}, "layers": [{"copies": 1, "per_nm²": 0.8, "each_further_copy_eV": {"rev-vdW-DF2": -0.85, "r²SCAN+rVV10": -0.82, "optB88-vdW": -0.82, "RPBE": -0.4, "range": "0.45 eV, 62% of their mean size (0.03 eV without RPBE)", "signs": "agree"}, "in_rev-vdW-DF2": {"copies_by_their_bonds": {"C to 1 W": 1}, "bonds_to_the_slab_Å": {"C–W": "2.03"}, "mean_bader_charge_e": -0.43, "work_function_eV": 4.83, "largest_move_of_a_slab_atom_Å": 0.37, "the_last_copy's_wavenumbers_cm-1": "56 120 389 409 442 1904", "structure_Å": "C 3.82 7.21 0.96; O 3.84 7.31 2.12"}}, {"copies": 4, "per_nm²": 3.2, "each_further_copy_eV": {"rev-vdW-DF2": -0.68, "optB88-vdW": -0.68, "RPBE": -0.18, "signs": "agree"}, "mean_of_all_copies_eV": {"rev-vdW-DF2": -0.72, "r²SCAN+rVV10": -0.71, "optB88-vdW": -0.72, "RPBE": -0.23}, "in_rev-vdW-DF2": {"copies_by_their_bonds": {"C to 1 W": 4}, "bonds_to_the_slab_Å": {"C–W": "2.02"}, "to_the_nearest_other_copy_Å": "4.05", "mean_bader_charge_e": -0.42, "work_function_eV": 5.27, "largest_move_of_a_slab_atom_Å": 0.73, "the_last_copy's_wavenumbers_cm-1": "60 94 408 435 446 1915", "structure_Å": "C 7.00 4.12 0.94; O 7.03 4.31 2.09; C 0.56 4.12 0.94; O 0.59 4.31 2.09; C -2.93 7.29 0.89; O -3.16 7.34 2.03; C 3.51 7.29 0.89; O 3.28 7.34 2.03"}}, {"copies": 10, "per_nm²": 8.0, "mean_of_all_copies_eV": {"rev-vdW-DF2": -0.8, "r²SCAN+rVV10": -0.83, "optB88-vdW": -0.78, "RPBE": -0.35}, "in_rev-vdW-DF2": {"copies_by_their_bonds": {"C to 1 W": 4, "C to 2 Si": 3, "C to 1 Si": 2, "C to 1 Si and 1 W": 1}, "bonds_to_the_slab_Å": {"C–Si": "1.82 to 2.37", "C–W": "2.00 to 2.02"}, "to_the_nearest_other_copy_Å": "2.85 to 3.15", "mean_bader_charge_e": -0.59, "work_function_eV": 5.59, "largest_move_of_a_slab_atom_Å": 1.6, "the_last_copy_is_bonded": "C to 2 Si", "the_last_copy's_wavenumbers_cm-1": "82 117 275 387 406 1824", "structure_Å": "C -2.54 6.57 0.81; O -2.44 6.30 1.95; C 7.84 3.47 0.85; O 8.07 3.28 1.98; C 12.17 1.99 1.92; O 12.21 2.00 3.07; C 0.43 5.32 2.40; O 0.45 5.20 3.54; C 7.08 6.15 1.72; O 7.15 6.58 2.83; C 9.65 0.50 0.78; O 9.26 0.43 1.88; C 3.90 4.78 1.62; O 3.79 4.40 2.75; C 3.10 0.49 0.74; O 2.66 0.46 1.82; C 3.60 7.63 0.87; O 3.50 7.81 2.02; C 5.97 1.21 1.43; O 5.92 0.83 2.53"}}, {"per_nm²": 9.6, "mean_of_all_copies_eV": {"r²SCAN+rVV10": -0.68, "optB88-vdW": -0.64, "RPBE": -0.18}, "in_rev-vdW-DF2": {"copies_by_their_bonds": {"C to 2 Si": 5, "C to 1 W": 3, "C to 1 Si and 1 W": 3, "C to 1 Si": 1}, "bonds_to_the_slab_Å": {"C–Si": "1.90 to 2.41", "C–W": "2.01 to 2.03"}, "to_the_nearest_other_copy_Å": "2.77 to 3.15", "mean_bader_charge_e": -0.62, "work_function_eV": 6.15, "largest_move_of_a_slab_atom_Å": 1.65, "the_last_copy_is_bonded": "C to 2 Si", "the_last_copy's_wavenumbers_cm-1": "113 186 276 435 487 1797", "structure_Å": "C -0.34 7.75 1.30; O 0.00 7.55 2.40; C 6.13 7.06 1.74; O 6.53 7.08 2.86; C 7.60 3.83 0.93; O 7.80 3.86 2.07; C -0.27 0.69 1.68; O 0.03 0.74 2.83; C 0.56 3.96 1.02; O 0.57 4.03 2.18; C 3.40 0.93 0.92; O 3.17 1.11 2.05; C 9.53 0.76 0.76; O 9.11 0.83 1.85; C 3.46 7.82 0.81; O 3.26 7.99 1.95; C 3.60 4.90 1.57; O 3.49 4.42 2.66; C 6.10 1.41 1.52; O 6.24 1.05 2.61; C 9.98 6.54 0.80; O 9.87 6.29 1.93; C 10.78 3.21 1.21; O 10.55 3.59 2.30"}}, {"copies": 15, "per_nm²": 12.1, "mean_of_all_copies_eV": {"rev-vdW-DF2": -0.59, "r²SCAN+rVV10": -0.64, "optB88-vdW": -0.58, "RPBE": 0.01}, "in_rev-vdW-DF2": {"copies_by_their_bonds": {"C to 2 Si": 4, "C to 1 Si": 4, "C to 1 W": 3, "C to 3 Si and 1 W; O to 1 Si": 2, "C to 1 Si and 1 W": 2}, "bonds_to_the_slab_Å": {"C–Si": "1.84 to 2.22", "C–W": "1.99 to 2.28", "O–Si": "1.68 to 1.70"}, "to_the_nearest_other_copy_Å": "1.96 to 2.82", "mean_bader_charge_e": -0.92, "work_function_eV": 5.55, "largest_move_of_a_slab_atom_Å": 1.41, "the_last_copy_is_bonded": "C to 1 W", "the_last_copy's_wavenumbers_cm-1": "140 199 433 471 480 1831", "structure_Å": "C 3.41 4.45 0.92; O 4.03 4.35 1.95; C 10.11 7.22 0.88; O 10.13 7.30 2.05; C 11.80 0.59 0.50; O 11.23 0.10 1.73; C 8.14 0.23 1.30; O 7.71 0.90 2.19; C 4.51 1.96 2.50; O 4.57 1.94 3.63; C 1.67 6.38 1.95; O 1.26 6.33 3.01; C 2.05 9.87 0.48; O 1.51 8.98 1.51; C 11.43 3.03 1.97; O 11.08 2.84 3.05; C -0.44 5.10 0.53; O -0.92 4.90 1.67; C 1.15 3.15 0.84; O 1.33 2.95 1.98; C 1.74 -0.11 1.30; O 1.48 0.39 2.35; C 6.78 7.30 1.03; O 7.25 6.80 2.03; C 6.59 3.37 0.77; O 7.01 3.66 1.88; C 8.80 4.89 1.96; O 9.08 4.86 3.07; C 4.10 7.23 0.85; O 4.18 7.26 2.02"}}, {"copies": 16, "per_nm²": 12.9, "mean_of_all_copies_eV": {"rev-vdW-DF2": -0.35, "r²SCAN+rVV10": -0.38, "optB88-vdW": -0.31, "RPBE": 0.24}, "in_rev-vdW-DF2": {"copies_by_their_bonds": {"C to 1 Si and 1 W": 8, "C to 1 Si": 4, "C to 2 Si": 4}, "bonds_to_the_slab_Å": {"C–Si": "1.86 to 2.41", "C–W": "2.00 to 2.17"}, "to_the_nearest_other_copy_Å": "2.03 to 2.68", "mean_bader_charge_e": -0.7, "work_function_eV": 5.98, "largest_move_of_a_slab_atom_Å": 0.45, "the_last_copy_is_bonded": "C to 1 Si and 1 W", "the_last_copy's_wavenumbers_cm-1": "171 228 423 452 467 1841", "structure_Å": "C 5.37 8.55 1.89; O 5.24 8.26 2.98; C -1.07 8.55 1.89; O -1.19 8.26 2.99; C 0.28 1.36 1.08; O 1.03 1.29 1.99; C 6.72 1.36 1.08; O 7.47 1.29 2.00; C 6.83 4.03 0.93; O 6.76 4.14 2.09; C 0.39 4.03 0.93; O 0.32 4.14 2.09; C 9.00 5.74 2.01; O 8.78 5.55 3.12; C 2.56 5.74 2.01; O 2.34 5.55 3.12; C 10.36 3.06 1.44; O 10.18 3.12 2.60; C 3.92 3.06 1.44; O 3.74 3.12 2.61; C 9.36 8.12 0.57; O 9.01 7.86 1.71; C 2.92 8.12 0.57; O 2.58 7.86 1.71; C 4.85 6.13 0.54; O 4.57 5.78 1.68; C 11.29 6.13 0.54; O 11.00 5.78 1.68; C 4.14 0.48 0.89; O 4.29 0.34 2.05; C 10.58 0.48 0.89; O 10.73 0.34 2.05"}}], "denser_layers": "With 18 copies DFT's relaxations left no such layer: a copy rose out of contact with the slab (1 start); two copies came within bonding distance (1 start). Beyond 15 in the cell further copies are unbound against CO(g) in every method, so those rows are forced packings. A real layer may saturate well before that, or take up more by rebuilding the face further.", "unevenness": "In rev-vdW-DF2 these counts lie above patches of a thinner and a denser layer: 4 (0.35 eV a cell), 12 (0.32 eV a cell). Either the copies gather into islands, or the denser layer rebuilds the face, or the cell or the search missed a lower arrangement.", "lower_structures": ["In rev-vdW-DF2, with 4 in the cell, a start in which one of the slab's atoms left its site ended 1.35 eV a cell lower, so that layer is at best metastable.", "In rev-vdW-DF2, with 10 in the cell, a start in which one of the slab's atoms left its site ended 0.48 eV a cell lower, so that layer is at best metastable.", "In rev-vdW-DF2, with 12 in the cell, a start in which one of the slab's atoms left its site ended 1.03 eV a cell lower, so that layer is at best metastable.", "In rev-vdW-DF2, with 15 in the cell, a start in which two copies came within bonding distance ended 1.29 eV a cell lower, so that layer is at best metastable.", "In rev-vdW-DF2, with 16 in the cell, a start in which two copies came within bonding distance ended 4.61 eV a cell lower, so that layer is at best metastable."], "whether_the_methods_agree_on_further_copies": {"margin_eV": 0.05, "on_each_member's_sign": {"agree": 2, "disagree": 0}, "on_each_pair's_order": {"agree": 1, "disagree": 0}}, "doubts": ["Some of these results are doubtful; see the notes after them."], "notes_on_the_results": {"doubts": ["The layer of 6 has no energy. In DFT one of the slab's atoms left its site.", "The layer of 8 has no energy. In DFT one of the slab's atoms left its site.", "With 10, 12, 15 in the cell, atoms of the slab move by up to 1.6 Å, which the listed structures don't show. So those energies include a lifting of atoms or a rebuilding of the face, which wasn't searched for itself. They can lie several eV a cell above the lowest, so no further copy's energy is listed between such a row and the next."]}, "run_times": ["a search for a fragment's layers with the learned potential PET-MAD (140 atoms): 8,206 s on 16 vCPUs (AMD EPYC).", "anneals by molecular dynamics, and relaxations with a learned potential, and not DFT, 10 runs (86 to 132 atoms): 45 to 111 s each on one shared H100.", "relaxations with a learned potential, and not DFT, 10 runs (86 to 132 atoms): 2 to 7 s each on one shared H100.", "rev-vdW-DF2 relaxation of a slab in our DFT code, 44 runs (84 to 132 atoms): 26 to 791 s each on 16 vCPUs (AMD EPYC, Intel Xeon).", "rev-vdW-DF2 single point on a slab in our DFT code, with a search for lower electronic states, 8 runs (84 to 116 atoms): 16 to 361 s each on 16 vCPUs (AMD EPYC).", "r²SCAN+rVV10 single point on a slab in our DFT code, with a search for lower electronic states, 7 runs (84 to 116 atoms): 82 to 256 s each on 16 vCPUs (AMD EPYC).", "optB88-vdW single point on a slab in our DFT code, with a search for lower electronic states, 7 runs (84 to 116 atoms): 29 to 65 s each on 16 vCPUs (AMD EPYC).", "RPBE single point on a slab in our DFT code, with a search for lower electronic states, 7 runs (84 to 116 atoms): 19 to 51 s each on 16 vCPUs (AMD EPYC).", "rev-vdW-DF2 force constants of an adsorbate by finite differences in our DFT code, 6 runs (86 to 116 atoms): 243 to 321 s each on 16 vCPUs (AMD EPYC)."]}